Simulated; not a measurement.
{"formula": "LiF", "space_group": "Fm-3m", "property": "the optical frequencies, with the atoms that move in each", "method": {"name": "lattice dynamics at Γ, starting from the crystal as relaxed in rev-vdW-DF2", "program": "VASP 6.6.1", "run_in": "rev-vdW-DF2", "as_run": ["VASP calculated the vibrations at Γ from displacements in rev-vdW-DF2, for the relaxed crystal."], "in_general": "The harmonic frequencies at the zone centre of the primitive cell are calculated in the ground state's own method and magnetic order, for a metal or an insulator. They leave out the longitudinal shift, anharmonicity and the rest of the zone, so they can't show that a crystal is stable. Against 15 or more crystals' measurements, r²SCAN's and HSE06's highest frequency was typically 2 or 3% off, more if soft. Our DFT code gives the force constants, or VASP the forces on displaced atoms, from which our own scripts take them. The scripts impose the crystal's symmetry and the acoustic sum rule, and find the modes."}, "notes": ["VASP calculated the vibrations at Γ from displacements in rev-vdW-DF2, for the relaxed crystal."], "values": {"lowest_optical_vibration_at_Γ_in_cm⁻¹": 297, "highest_vibration_at_Γ_without_the_longitudinal_shift_in_cm⁻¹": 297}, "structure": {"cell": {"a": 4.033}, "sites": [["Li", "4a", 0, 0, 0], ["F", "4b", 0.5, 0.5, 0.5]], "relaxed_in": "rev-vdW-DF2", "starting_structure": "a measured one from the Crystallography Open Database"}, "notes_on_the_results": {"notes": ["Optical vibrations at Γ in cm⁻¹: 297 (×3). Its kinetic energy is 73% Li and 27% F. In a polar crystal these are the transverse frequencies.", "Each element's frequency in cm⁻¹, if one of its atoms moved in every primitive cell, all in step, with the other atoms held, as a root mean square over sites and directions: Li 254 and F 154. That leaves out the forces between an atom and its own copies, the nearest 2.9 Å away, so an atom that moved alone could be far faster. The root mean square of all the frequencies at Γ, with the three acoustic ones as zero, is 210 cm⁻¹."]}, "run_times": {"this_calculation": ["VASP, rev-vdW-DF2 forces in one displaced cell for Γ phonons, 2 runs (2 atoms, 8×8×8 k-mesh): 8 to 9 s each on 16 vCPUs."]}}